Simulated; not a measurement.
{"formula": "Nb2RuZn3", "space_group": "P6_3/mmc", "property": "Bader charges", "method": {"name": "r²SCAN, with Bader's analysis of the density", "program": "our DFT code", "known_error": "In our tests on over 100 crystals, our DFT code's and VASP's mean charges of an element differed by 0.01 e in the median, and by about 0.3 e at most, in perchlorates, where our DFT code's match a calculation with all the electrons."}, "notes": ["A Bader charge is not an oxidation state: in a salt it's usually smaller, and in an alloy it also counts how the atoms share the space.", "Our own script averages the atoms' charges, and gives any maximum of the density on a bond between two like atoms of a non-metal or metalloid to those atoms.", "Electrons between the atoms, as in an electride, count as an atom's unless the density has a maximum there."], "values": {"mean_charges_e": {"Nb": 0.87, "Ru": -1.12, "Zn": -0.21}, "mean_basin_volumes_Å3": {"Nb": 15.9, "Ru": 18.4, "Zn": 13.1}}, "structure": {"cell": {"a": 4.941, "c": 8.464}, "sites": [["Nb", "4f", "1/3", "2/3", 0.051], ["Ru", "2a", 0, 0, 0], ["Zn", "6h", 0.8305, 0.661, 0.25]], "relaxed_in": "r²SCAN", "starting_structure": "a calculated one from the Alexandria database"}, "ground_state": {"method": "r²SCAN", "program": "our DFT code", "energy_above_hull_meV_per_atom": 104, "magnetic_order": "none"}, "run_times": {"this_property": ["Our DFT code, r²SCAN single point with Bader charges (12 atoms, 600 k-points): 70 s on 4 vCPUs (Intel Xeon)."]}}